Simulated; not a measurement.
{"material": "amorphous Sc₀.₈Ti₀.₂O₁.₆ on GaN", "family": "amorphous insulators on GaN and silicon carbide", "design": {"channel": "GaN", "host": "Sc", "guest": "Ti", "share": 0.2, "nitrogen": 0}, "what": "one cell of amorphous Sc₀.₈Ti₀.₂O₁.₆", "formula": "Sc32Ti8O64", "method": "Quenched from the melt with the learned potential PET-MAD, which also gave the vibrations, and relaxed with its cell in r²SCAN (our DFT code). The gap with vibrations is from one snapshot, so its difference from the gap at rest is noisy. A gap is at Γ. It passes over one filled level for every 20 anions, and up to as many empty ones that are spread over fewer than ten atoms. The optical permittivity is from r²SCAN in VASP.", "check_against_measurements": {"summary": "Barriers for holes were compared with 18 photoemission values from three groups, mostly of simple oxides on GaN. A change of insulator within one group's values was 0.63 eV off, against 1.03 eV for predicting no change, but among the metal oxides alone it was hardly better than predicting no change. Barriers for electrons failed the same check (1.6 eV off, no better than no change), and oxynitrides, the interface's own dipole and the other properties are unchecked.", "properties": {"barrier for holes": {"bar": "missed, with an error in a change of 0.63 eV, where 0.5 was allowed and predicting no change gives 1.03", "least_change_taken_as_resolved": "0.65 eV"}}, "failed": {"barrier for electrons": "an error in a change of 1.63 eV, against a bar of 0.50 and 1.60 for predicting no change"}}, "known_limit": "Against 12 measured cases on GaN and SiC, ten of this method's conduction edges were within about 0.8 eV, as often high as low. MgO's was about 3 eV too low, and that of an oxide of Al and Ti 1.5 eV too high. So a change in the barrier for electrons between insulators was no better than predicting none.", "caveats": ["By our own rule, a cell is partly crystallised if its cations' strongest Bragg peak is over half a perfect crystal's. Glassy ones have 0.15 to 0.4 of it, and some lie between.", "The hybrid's gaps of these glasses can miss those of real films by about 2 eV either way. Silica's is 9.9 eV against a measured 8.9 (Afanas'ev and Stesmans, 2000), and MgO's barriers on GaN are 2.3 eV for holes and 0.1 for electrons, against a measured 1.2 and 2.8 (Supardan and colleagues, 2019)."], "quench_ps": 13.8, "partly_crystallised": false, "density_g_cm3": 3.658, "optical_permittivity_zz": 4.414, "gap_ev": {"r2scan": 3.617, "hse06": 4.85, "dielectric_dependent_pbe0": 5.392, "dielectric_dependent_pbe0_with_vibrations": 5.102}, "cations": {"Sc": {"anions_around": 5.969, "median_bond_angstrom": 2.107}, "Ti": {"anions_around": 5.25, "median_bond_angstrom": 1.947}}, "largest_force_left_ev_angstrom": 0.035, "structure_from_learned_potential": {"lattice_angstrom": [[10.891, 0.0, 0.0], [0.0, 10.891, 0.0], [0.0, 0.0, 10.891]], "sites_fractional": [["Sc", 0.1378, 0.5852, 0.2848], ["Sc", 0.9123, 0.7231, 0.0337], ["O", 0.3428, 0.9799, 0.3718], ["Ti", 0.2969, 0.8557, 0.2717], ["O", 0.0619, 0.3897, 0.2506], ["O", 0.1325, 0.1009, 0.5985], ["O", 0.0294, 0.8286, 0.6537], ["Sc", 0.8599, 0.6548, 0.323], ["O", 0.913, 0.396, 0.5232], ["Ti", 0.6652, 0.312, 0.3297], ["Sc", 0.4856, 0.0506, 0.4656], ["O", 0.8135, 0.029, 0.2702], ["Ti", 0.5674, 0.3303, 0.5903], ["Sc", 0.9073, 0.9964, 0.9042], ["Sc", 0.5803, 0.5685, 0.3218], ["Sc", 0.4034, 0.679, 0.0437], ["O", 0.3777, 0.8458, 0.1238], ["O", 0.5016, 0.9319, 0.5959], ["O", 0.7209, 0.7472, 0.0567], ["O", 0.6399, 0.4538, 0.696], ["O", 0.494, 0.393, 0.3083], ["Sc", 0.188, 0.5007, 0.0108], ["Sc", 0.7692, 0.1586, 0.1215], ["O", 0.2833, 0.8333, 0.8752], ["Sc", 0.9624, 0.2442, 0.6639], ["O", 0.8242, 0.2801, 0.2777], ["O", 0.846, 0.5493, 0.9742], ["Sc", 0.9658, 0.4679, 0.8483], ["Ti", 0.1445, 0.7814, 0.5219], ["O", 0.9545, 0.0707, 0.7468], ["O", 0.509, 0.572, 0.1503], ["O", 0.6287, 0.1963, 0.4587], ["O", 0.6047, 0.2302, 0.1978], ["O", 0.6788, 0.7264, 0.3283], ["Sc", 0.906, 0.4262, 0.1271], ["O", 0.5264, 0.9238, 0.8638], ["Sc", 0.3766, 0.9322, 0.7348], ["Sc", 0.0874, 0.4766, 0.5449], ["O", 0.2393, 0.7353, 0.3753], ["O", 0.3401, 0.347, 0.7915], ["O", 0.839, 0.8273, 0.8534], ["O", 0.0265, 0.8799, 0.0072], ["Sc", 0.2077, 0.9253, 0.0178], ["Sc", 0.6535, 0.7868, 0.866], ["O", 0.667, 0.4277, 0.4673], ["O", 0.8877, 0.8115, 0.2181], ["O", 0.087, 0.6078, 0.8889], ["Sc", 0.32, 0.2136, 0.916], ["O", 0.6375, 0.9975, 0.0996], ["O", 0.8299, 0.9146, 0.5499], ["O", 0.2971, 0.3473, 0.0616], ["O", 0.163, 0.916, 0.2038], ["O", 0.6693, 0.7562, 0.6884], ["Sc", 0.4636, 0.4947, 0.8124], ["O", 0.5661, 0.4111, 0.9576], ["Sc", 0.2268, 0.6821, 0.7865], ["Sc", 0.1969, 0.0975, 0.4129], ["O", 0.4812, 0.182, 0.9917], ["O", 0.2845, 0.2167, 0.2758], ["O", 0.848, 0.336, 0.768], ["Sc", 0.6968, 0.2998, 0.8628], ["O", 0.0841, 0.9292, 0.4469], ["O", 0.3144, 0.0993, 0.7698], ["Sc", 0.9831, 0.9758, 0.1993], ["O", 0.4827, 0.664, 0.4582], ["O", 0.2451, 0.6191, 0.1385], ["O", 0.045, 0.3787, 0.0028], ["O", 0.3242, 0.5731, 0.9116], ["O", 0.7268, 0.1105, 0.9095], ["Sc", 0.3316, 0.3403, 0.3971], ["Sc", 0.6151, 0.7946, 0.5142], ["Sc", 0.7069, 0.8713, 0.2184], ["Ti", 0.9965, 0.9901, 0.5921], ["O", 0.0216, 0.6331, 0.4282], ["O", 0.0602, 0.1342, 0.2848], ["O", 0.5859, 0.2277, 0.7115], ["O", 0.2664, 0.8347, 0.6146], ["O", 0.7835, 0.3194, 0.0312], ["O", 0.0927, 0.3672, 0.7092], ["O", 0.5506, 0.6456, 0.9158], ["O", 0.978, 0.6018, 0.174], ["O", 0.203, 0.1078, 0.0197], ["Sc", 0.8538, 0.7574, 0.67], ["Sc", 0.4776, 0.3439, 0.1162], ["Sc", 0.1551, 0.2406, 0.1486], ["Ti", 0.3597, 0.588, 0.5437], ["O", 0.3998, 0.6318, 0.6978], ["O", 0.8987, 0.5745, 0.7029], ["O", 0.7818, 0.6406, 0.513], ["O", 0.9135, 0.1429, 0.5092], ["O", 0.2482, 0.5043, 0.4186], ["O", 0.9281, 0.0882, 0.0631], ["Sc", 0.7667, 0.0504, 0.442], ["Sc", 0.9818, 0.2756, 0.3782], ["O", 0.4186, 0.424, 0.5655], ["O", 0.1479, 0.2998, 0.4814], ["Sc", 0.6678, 0.5598, 0.0418], ["Ti", 0.7878, 0.4979, 0.5969], ["Sc", 0.2539, 0.2423, 0.6565], ["Ti", 0.5778, 0.0505, 0.9592], ["O", 0.6189, 0.9452, 0.3879], ["O", 0.1846, 0.6182, 0.612], ["O", 0.3689, 0.1917, 0.5149], ["O", 0.7415, 0.5072, 0.2313]]}, "structure_after_r2scan": {"lattice_angstrom": [[10.958, -0.037, 0.114], [-0.037, 10.883, -0.008], [0.114, -0.008, 10.833]], "sites_fractional": [["Sc", 0.1388, 0.5864, 0.2863], ["Sc", 0.9098, 0.722, 0.0375], ["O", 0.3374, 0.988, 0.3633], ["Ti", 0.2916, 0.8601, 0.2676], ["O", 0.0712, 0.3943, 0.2479], ["O", 0.1233, 0.1047, 0.6036], ["O", 0.0233, 0.828, 0.6497], ["Sc", 0.8685, 0.666, 0.3369], ["O", 0.9236, 0.3946, 0.5223], ["Ti", 0.6705, 0.336, 0.3165], ["Sc", 0.4828, 0.0512, 0.4577], ["O", 0.8147, 0.0351, 0.2707], ["Ti", 0.5705, 0.3208, 0.5918], ["Sc", 0.9045, 0.9931, 0.902], ["Sc", 0.5686, 0.585, 0.3155], ["Sc", 0.397, 0.6937, 0.0326], ["O", 0.3714, 0.8591, 0.1184], ["O", 0.4985, 0.9338, 0.5925], ["O", 0.7246, 0.7466, 0.0605], ["O", 0.6386, 0.4489, 0.704], ["O", 0.4971, 0.4049, 0.3026], ["Sc", 0.1864, 0.5023, 0.0117], ["Sc", 0.7681, 0.1585, 0.1195], ["O", 0.2909, 0.824, 0.8829], ["Sc", 0.9646, 0.24, 0.659], ["O", 0.832, 0.2885, 0.2689], ["O", 0.8437, 0.5482, 0.9805], ["Sc", 0.9639, 0.4655, 0.8516], ["Ti", 0.1467, 0.7804, 0.5246], ["O", 0.9408, 0.0676, 0.7406], ["O", 0.5095, 0.6197, 0.1542], ["O", 0.619, 0.1948, 0.459], ["O", 0.6084, 0.2266, 0.2053], ["O", 0.6888, 0.7261, 0.3381], ["Sc", 0.9031, 0.4244, 0.1284], ["O", 0.5285, 0.9194, 0.8656], ["Sc", 0.3801, 0.9282, 0.7375], ["Sc", 0.0923, 0.474, 0.5472], ["O", 0.2424, 0.7383, 0.3769], ["O", 0.3499, 0.3404, 0.7822], ["O", 0.8395, 0.8232, 0.8528], ["O", 0.0243, 0.88, 0.0025], ["Sc", 0.2041, 0.9259, 0.0159], ["Sc", 0.6562, 0.7854, 0.8689], ["O", 0.6832, 0.4095, 0.4787], ["O", 0.8909, 0.8166, 0.2216], ["O", 0.087, 0.6045, 0.8889], ["Sc", 0.3235, 0.21, 0.911], ["O", 0.6404, 0.9928, 0.1021], ["O", 0.8264, 0.9132, 0.5429], ["O", 0.2928, 0.3481, 0.0443], ["O", 0.1553, 0.9101, 0.2008], ["O", 0.6694, 0.7599, 0.6891], ["Sc", 0.4677, 0.49, 0.8199], ["O", 0.5614, 0.4069, 0.9671], ["Sc", 0.23, 0.6777, 0.7873], ["Sc", 0.1932, 0.0981, 0.4225], ["O", 0.4732, 0.1686, 0.0002], ["O", 0.3128, 0.2378, 0.2512], ["O", 0.8464, 0.3394, 0.7598], ["Sc", 0.6947, 0.3005, 0.8627], ["O", 0.0895, 0.932, 0.4497], ["O", 0.3116, 0.0924, 0.7681], ["Sc", 0.9828, 0.9822, 0.1974], ["O", 0.4825, 0.6711, 0.4622], ["O", 0.2397, 0.6277, 0.1359], ["O", 0.0426, 0.3788, 0.0048], ["O", 0.3237, 0.57, 0.9113], ["O", 0.7236, 0.111, 0.9124], ["Sc", 0.3345, 0.3432, 0.3989], ["Sc", 0.6155, 0.8003, 0.5173], ["Sc", 0.7106, 0.8707, 0.2219], ["Ti", 0.9864, 0.9858, 0.5873], ["O", 0.0284, 0.6421, 0.435], ["O", 0.0732, 0.1377, 0.2818], ["O", 0.5903, 0.2206, 0.7151], ["O", 0.2632, 0.8323, 0.6254], ["O", 0.7869, 0.3178, 0.0253], ["O", 0.0957, 0.3629, 0.7075], ["O", 0.5513, 0.6433, 0.9142], ["O", 0.9676, 0.5993, 0.1867], ["O", 0.2006, 0.1089, 0.0175], ["Sc", 0.8528, 0.7506, 0.669], ["Sc", 0.4558, 0.3097, 0.1364], ["Sc", 0.16, 0.2465, 0.142], ["Ti", 0.3634, 0.5849, 0.5459], ["O", 0.4023, 0.6256, 0.6993], ["O", 0.9013, 0.5728, 0.7082], ["O", 0.7879, 0.6296, 0.5206], ["O", 0.9135, 0.1429, 0.5019], ["O", 0.2497, 0.5051, 0.4178], ["O", 0.9263, 0.0881, 0.0598], ["Sc", 0.7596, 0.0589, 0.4417], ["Sc", 0.985, 0.2779, 0.3731], ["O", 0.4262, 0.4224, 0.5549], ["O", 0.1521, 0.2969, 0.4733], ["Sc", 0.6581, 0.558, 0.0444], ["Ti", 0.7921, 0.4859, 0.6064], ["Sc", 0.2519, 0.2382, 0.6574], ["Ti", 0.5777, 0.0448, 0.9635], ["O", 0.6181, 0.9454, 0.3844], ["O", 0.1886, 0.6165, 0.6132], ["O", 0.3586, 0.1867, 0.5095], ["O", 0.7184, 0.4925, 0.2312]]}, "run_times": ["r²SCAN and HSE06 on the channel's crystal in our DFT code (4 atoms): 11 s on 16 vCPUs (Intel Xeon).", "melt, quench and vibrations of the glass with PET-MAD, 6 runs (104 atoms): 1,713 to 5,032 s each on 4 vCPUs (AMD EPYC).", "r²SCAN relaxation of the glass in our DFT code, 6 runs (104 atoms): 136 to 363 s each on 16 vCPUs (AMD EPYC).", "levels of the glass in our DFT code, once with HSE06 and twice with dielectric-dependent PBE0, 6 runs (104 atoms): 237 to 515 s each on 16 vCPUs (AMD EPYC, Intel Xeon).", "melt and quench of the insulator on the channel with PET-MAD, 10 runs (294 atoms): 732 to 5,197 s each on 16 vCPUs (AMD EPYC, Intel Xeon).", "r²SCAN relaxation of the stack in our DFT code, 10 runs (384 atoms): 395 to 773 s each on 16 vCPUs (AMD EPYC, Intel Xeon)."]}